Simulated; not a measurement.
{"formula": "Co3Ir2Pt2", "space_group": "C2/m", "property": "relaxed structure and formation energy", "method": {"name": "r²SCAN", "program": "dft", "known_error": "On magnetic metals in our tests, it missed measured formation enthalpies by 0.08 eV per atom and volumes by 2% on average. Its competing phases and elements may have used any of our builds. Put on one zero, their energies agreed within 0.13 meV per atom in nine of ten, but about one magnetic run in fifty ended in another state."}, "notes": ["A learned potential took the relaxation's first steps, and DFT finished it. No distortion of lower symmetry was looked for, except any that an order of spins or orbitals brings, so the crystal may be unstable against one.", "The values with spin–orbit coupling rest on a further run, with no atom moved and the spins started along c. All the others leave it out.", "The hull is built from a list of measured and predicted phases of these elements, in the same method. Most of those were relaxed by a learned potential and then loosely by DFT, which in a few left the potential's cell as it was.", "In our tests the cohesive energies of 22 transition metals missed by 0.4 eV per atom on average, and a compound carries its elements' errors in proportion.", "The states at the Fermi level are averaged over about 0.1 eV.", "A label such as Co1 counts that element's sites, in the structure's order.", "The formation energy is relative to ferromagnetic fcc Co (lower in r²SCAN than its usual form), fcc Ir and fcc Pt.", "Our list of phases has no other structure of this formula, so none was compared.", "r²SCAN puts the magnetic metals Cr, Fe and Co too low in energy beside many of their compounds, so one that has been made can seem unstable, most of all where that element is among its competing phases. In our tests, the formation energies of CoSb, Co₂P, Zr₂Co, HfCo₂, FeGe, FeSi and Cr₃Si lay about 0.1 to 0.2 eV per atom above measured ones, but those of Pt's alloys with Cr or Fe (CrPt₃, FePt, FePt₃ and Fe₃Pt) lay about as far below.", "r²SCAN can give a metal moments that are too large, or that the real one lacks, and can choose the wrong order."], "structure": {"cell": {"a": 8.374, "b": 3.811, "c": 5.911, "beta": 97.99}, "sites": [["Co", "2a", 0, 0, 0], ["Co", "4i", 0.4295, 0, 0.2945], ["Ir", "4i", 0.1387, 0, 0.4289], ["Pt", "4i", 0.2906, 0, 0.8617]], "relaxed_in": "r²SCAN", "before_relaxation": {"source": "a calculated one from the Alexandria database", "space_group": "C2/m", "cell": {"a": 8.373, "b": 3.792, "c": 6.006, "beta": 98.82}, "sites": [["Co", "2a", 0, 0, 0], ["Co", "4i", 0.4304, 0, 0.2937], ["Ir", "4i", 0.1371, 0, 0.4263], ["Pt", "4i", 0.29, 0, 0.8604]]}}, "values": {"formation_energy_eV_per_atom": -0.016, "energy_above_hull_meV_per_atom": 77, "cohesive_energy_eV_per_atom": 5.7, "band_gap_eV": 0.0, "states_at_fermi_level_per_eV_per_atom": 0.86, "unenhanced_sommerfeld_coefficient_mJ_per_K2_per_mol_of_atoms": 2.03, "density_g_per_cm3": 16.91, "volume_Å3_per_atom": 13.34, "magnetic_order": "ferromagnetic", "kind_of_order_is_decided_in_this_method": true, "net_moment_μB_per_formula_unit": 7.39, "formation_energy_with_spin_orbit_eV_per_atom": -0.015, "band_gap_with_spin_orbit_eV": 0.0, "states_at_fermi_level_with_spin_orbit_per_eV_per_atom": 0.9, "dimensions_of_bonding": 3, "is_polar": false, "nearest_neighbours_Å": {"Co–Co": 2.55, "Ir–Ir": 2.58, "Co–Ir": 2.63, "Co–Pt": 2.64}, "neighbours": {"Co1": "2 Ir at 2.64 Å, 6 Pt (4 at 2.64 and 2 at 2.67 Å) and 4 Co at 2.70 Å [cuboctahedron]", "Co2": "3 Co (1 at 2.55 and 2 at 2.70 Å), 5 Ir (2 at 2.63, 2 at 2.64 and 1 at 2.66 Å) and 4 Pt (1 at 2.64, 1 at 2.66 and 2 at 2.72 Å) [cuboctahedron]", "Ir": "3 Ir (1 at 2.58 and 2 at 2.72 Å), 6 Co (2 at 2.63, 3 at 2.64 and 1 at 2.66 Å) and 3 Pt at 2.69 Å [cuboctahedron]", "Pt": "7 Co at 2.64 to 2.72 Å, 2 Pt at 2.66 Å and 3 Ir at 2.69 Å [cuboctahedron]"}, "lowest_mixture_of_other_formulas": [{"formula": "Co3Pt", "space_group": "P6_3/mmc", "share_of_atoms": 0.457, "formation_energy_eV_per_atom": -0.117, "structure_is_from": "the Materials Project"}, {"formula": "Ir", "share_of_atoms": 0.286}, {"formula": "CoPt2", "space_group": "I4/mmm", "share_of_atoms": 0.257, "formation_energy_eV_per_atom": -0.152, "structure_is_from": "Alexandria"}], "energy_above_that_mixture_meV_per_atom": 77}, "run_times": {"relaxation_and_ground_state": ["The learned potential PET-OMat, first guess at the structure, which DFT may not use (7 atoms): 8 s on 4 vCPUs (AMD EPYC).", "r²SCAN single point, 7 runs (7 atoms): from 12 s to 33 s (both of those: 400 k-points, spin-polarised, light settings) on 4 vCPUs, summing to 2.9 min.", "r²SCAN single point, 16 runs (spin-polarised): from 14 s (14 atoms, 180 k-points, light settings) to 2.1 min (28 atoms, 280 k-points) on 16 vCPUs (Intel Xeon), summing to 11 min.", "r²SCAN relaxation, 7 runs (spin-polarised): from 17 s (7 atoms, 480 k-points, 7 steps) to 1.9 min (28 atoms, 120 k-points, 6 steps) on 16 vCPUs (Intel Xeon), summing to 6.0 min.", "r²SCAN single point with band energies (7 atoms, 1,120 k-points, bands at 614 k-points, spin-polarised): 48 s on 16 vCPUs (Intel Xeon).", "r²SCAN single point with density of states (7 atoms, 240 k-points, 1,920-point k-mesh for the density of states, spin-polarised): 18 s on 16 vCPUs (Intel Xeon).", "r²SCAN+SOC single point with density of states (7 atoms, 240 k-points, 1,920-point k-mesh for the density of states): 71 s on 16 vCPUs (Intel Xeon).", "Together these used 5.2 vCPU-hours."]}}